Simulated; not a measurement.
{"formula": "La2NiRhGe4", "space_group": "Amm2", "property": "orbital make-up of the electronic states", "method": {"name": "r²SCAN, with Löwdin's projections of the states", "program": "our DFT code", "known_error": "In our tests on 61 crystals, our DFT code and VASP agreed within 0.05 eV on a centre and 1 point on a share nine times in ten, but another choice of orbitals often changes a share by 10 to 60% of itself, and typically moves a centre by 0.1 eV, or by 0.3 for an early metal's d and 0.7 for a metal's p."}, "notes": ["Our DFT code projects the states on free atoms' orbitals, made orthogonal by Löwdin's method, and our own script averages over energy, so counts and shares are approximate.", "A shell's centre is the mean energy of the middle 80% of its filled states, over all its element's atoms, and its marks are the means around their 10% and 90% points. Its count includes its share of the bonds, so a formally empty shell has one too.", "Energies are from the Fermi level, and states are counted down to −12 eV, or −17 for La 5d, Ge 4s and Ge 4p. A shell may have gaps between its marks, so its centre is a mean and needn't be a level. Weight in a distant band can pull a mark far out, and the centre too.", "Densities of states are of both spins, and are converged to about 5%, except beside narrow peaks and in dips. Those at the Fermi level are averaged over about 0.1 eV, so beside a steep edge they take in its tail.", "The rest of the states lies in shells that aren't named, such as most elements' outer s, or in no orbital, as between the atoms. Most metals' empty p shells aren't projected on, so their neighbours' counts and shares take in part of that weight.", "The d shell of La is wide enough to take in part of the neighbours' states, so its weight in the filled states and at the Fermi level can be too high.", "The f shell of La is empty in the free atom, so its count is mixed in from other states, and its weight in the filled states and at the Fermi level depends much on the projection."], "structure": {"cell": {"a": 4.289, "b": 4.363, "c": 17.106}, "sites": [["La", "2a", 0, 0, 0], ["La", "2b", 0.5, 0, 0.2173], ["Ni", "2a", 0, 0, 0.7896], ["Rh", "2b", 0.5, 0, 0.4258], ["Ge", "2a", 0, 0, 0.3542], ["Ge", "2a", 0, 0, 0.6525], ["Ge", "2b", 0.5, 0, 0.5678], ["Ge", "2b", 0.5, 0, 0.854]], "relaxed_in": "r²SCAN", "starting_structure": "a calculated one from the Open Quantum Materials Database"}, "values": {"filled_shells": {"La 5d": {"electrons_per_atom": 2.2, "centre_eV": -2.6, "lower_mark_eV": -8.4, "upper_mark_eV": -0.4}, "La 4f": {"electrons_per_atom": 0.2, "centre_eV": -1.76, "lower_mark_eV": -5.5, "upper_mark_eV": -0.2}, "Ni 3d": {"electrons_per_atom": 8.8, "centre_eV": -2.13, "lower_mark_eV": -3.4, "upper_mark_eV": -1.0}, "Rh 4d": {"electrons_per_atom": 8.4, "centre_eV": -2.79, "lower_mark_eV": -4.8, "upper_mark_eV": -1.1}, "Ge 4s": {"electrons_per_atom": 1.4, "centre_eV": -8.81, "lower_mark_eV": -10.5, "upper_mark_eV": -4.5}, "Ge 4p": {"electrons_per_atom": 2.8, "centre_eV": -3.03, "lower_mark_eV": -6.7, "upper_mark_eV": -0.8}}, "states_at_the_fermi_level_per_eV_per_atom": 0.46, "mean_states_per_eV_per_atom_in_ranges_from_the_fermi_level": {"−1.5 to 0 eV": 0.67, "−0.3 to 0 eV": 0.45, "0 to 0.3 eV": 0.46, "0 to 1.5 eV": 0.38}, "shares_at_the_fermi_level_percent": {"Ge 4p": 31, "La 5d": 27, "Ni 3d": 16, "Rh 4d": 12, "Ge 4s": 5, "La 4f": 5, "the rest": 5}, "states_at_the_fermi_level_per_eV_per_atom_of_its_element": {"La 5d": 0.5, "La 4f": 0.089, "Ni 3d": 0.59, "Rh 4d": 0.43, "Ge 4s": 0.046, "Ge 4p": 0.28}}, "ground_state": {"method": "r²SCAN", "program": "our DFT code", "energy_above_hull_meV_per_atom": 1, "magnetic_order": "none"}, "notes_on_the_results": {"notes": ["Within 1.5 eV of the Fermi level the density of states, per eV and atom and averaged over about 0.1 eV, is highest (1.04) at the lower end of that range. Within 1.5 eV of the Fermi level it is lowest (0.24) at +1.05 eV."]}, "run_times": {"this_property": ["Our DFT code, r²SCAN single point with density of states (8 atoms, 648 k-points, 3,840-point k-mesh for the density of states): 72 s on 16 vCPUs (AMD EPYC)."]}}